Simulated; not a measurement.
{"formula": "VRuRh6", "space_group": "P4/mmm", "property": "Mössbauer parameters", "of": {"nucleus": "99Ru"}, "method": {"name": "r²SCAN", "program": "dft", "known_error": "In our tests its isomer shifts missed 11 measured ones by 0.06 mm/s on average, of a range of 1.9."}, "notes": ["The parameters are for atoms at rest. Velocities are for the γ ray of 89.4 keV. The coupling is eQVzz, for the excited level's tabulated quadrupole moment Q of +231 mb (Stone, IAEA, INDC(NDS)-0833, 2021).", "The hyperfine field rests on the calculated magnetic order, leaves out its orbital and dipolar parts, which can be as large, and isn't given as a value. In our tests on two oxides, with parallel spins, it was 0.9 and 2.9 times the measured one.", "The isomer shift is against Ru metal, from the density at the nucleus by a straight line that is fitted to the measured shifts of 11 sites. Four of those are complex ions, which we calculated in salts of our own choice. We haven't compared this nucleus's calculated couplings with measured ones.", "The gradients are those of the magnetic state, whose order, uneven filling of the orbitals or slight distortion can give a site a gradient or an asymmetry that the structure's symmetry forbids.", "The remaining notes are on the crystal's structure and ground state.", "r²SCAN can give a metal moments that are too large, or that the real one lacks, and can choose the wrong order."], "caution": "The crystal's structure or ground state is in some doubt; see the notes after the results.", "values": {"sites": {"Ru": {"isomer_shift_mm_per_s": -0.06, "quadrupole_coupling_mm_per_s": 0.08, "Vzz_1e21_V_per_m2": 1.01, "asymmetry": 0, "Vzz_axis": "along c", "contact_hyperfine_field_T": null}}}, "structure": {"cell": {"a": 5.364, "c": 3.794}, "sites": [["V", "1a", 0, 0, 0], ["Ru", "1c", 0.5, 0.5, 0], ["Rh", "2f", 0, 0.5, 0], ["Rh", "4k", 0.2484, 0.2484, 0.5]], "relaxed_in": "r²SCAN", "starting_structure": "a calculated one from the Alexandria database"}, "ground_state": {"method": "r²SCAN", "program": "dft", "energy_above_hull_meV_per_atom": 59, "magnetic_order": "ferromagnetic"}, "notes_on_the_results": {"notes": ["At Ru the calculation gives a contact hyperfine field of −20.1 T, counted as positive along the crystal's net spin moment.", "By Löwdin's projections, Ru's d orbitals hold 7.12 electrons, and dxy + dx²−y² − (dxz + dyz)/2 − dz² is −0.01, with z along the axis of Vzz. These counts move charge from anions to cations, so they compare only between sites with like neighbours, and to about 0.03 electron. A positive imbalance makes Vzz more positive, but uneven p orbitals, which aren't counted, often outweigh it.", "The remaining notes are on the crystal's structure and ground state.", "The ground state leaves out spin–orbit coupling, which is strong on Ru, and can change or remove the moments, and with them the order and any gap."]}, "run_times": {"this_property": ["r²SCAN single point with electric field gradients, 2 runs (8 atoms, spin-polarised): 55 s (1,764 k-points) and 98 s (3,564 k-points) on 16 vCPUs (AMD EPYC).", "r²SCAN single point (8 atoms, 1,024 k-points, spin-polarised): 2.0 min on 4 vCPUs (AMD EPYC).", "Together these used 49 vCPU-minutes."]}}